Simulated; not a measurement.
{"formula": "Sr3Ga3TaSi2O14", "space_group": "P321", "property": "band gap", "method": {"name": "HSE06, without phonons or spin–orbit coupling, but for the values that name the coupling", "program": "dft", "known_error": "In our tests on 35 oxides of early transition metals to which it gave over 4 eV, HSE06's gap was always wider than the measured one, mostly an edge of absorption, by 1.0 eV on average."}, "notes": ["HSE06's band edges were sought on its k-mesh, at points where the ground state's bands lie at or near their edges, and where its own levels pointed to a narrower gap. So a place that symmetry doesn't fix is usually taken from those bands, and is only rough.", "The change that spin–orbit coupling makes to the gap is from HSE06 made self-consistent with it.", "Coordinates of k are in the reciprocal axes of the conventional cell."], "structure": {"cell": {"a": 8.305, "c": 5.079}, "sites": [["Sr", "3e", 0.4282, 0, 0], ["Ga", "3f", 0.7457, 0, 0.5], ["Ta", "1a", 0, 0, 0], ["Si", "2d", "1/3", "2/3", 0.5357], ["O", "2d", "1/3", "2/3", 0.2214], ["O", "6g", 0.0949, 0.2218, 0.2311], ["O", "6g", 0.167, 0.6927, 0.6692]], "relaxed_in": "r²SCAN", "starting_structure": "a measured one from the Crystallography Open Database"}, "values": {"band_gap_eV": 5.82, "gap_type": "indirect", "valence_top_at": "near k = (0, 0, 0.33)", "conduction_bottom_at": "Γ", "least_direct_gap_eV": 5.9, "least_direct_gap_at": "Γ", "band_gap_with_spin_orbit_eV": 5.81, "least_direct_gap_with_spin_orbit_eV": 5.89}, "ground_state": {"method": "r²SCAN", "program": "dft", "energy_above_hull_meV_per_atom": 0, "band_gap_eV": 4.7, "band_gap_with_spin_orbit_eV": 4.69, "magnetic_order": "none"}, "run_times": {"this_property": ["HSE06 single point with band energies, 2 runs (23 atoms): 45 s (16 k-points, bands at 1 k-point) and 94 s (36 k-points, bands at 4 k-points) on 16 vCPUs.", "HSE06+SOC single point with band energies (23 atoms, 16 k-points, bands at 1 k-point): 3.7 min on 32 vCPUs (AMD EPYC).", "Together these used 2.6 vCPU-hours."]}}